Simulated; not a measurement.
{"formula": "BaPbO3", "space_group": "Imma", "property": "orbital make-up of the electronic states", "method": {"name": "r²SCAN, with Löwdin's projections of the states", "program": "our DFT code", "known_error": "In our tests on 61 crystals, our DFT code and VASP agreed within 0.05 eV on a centre and 1 point on a share nine times in ten, but another choice of orbitals often changes a share by 10 to 60% of itself, and typically moves a centre by 0.1 eV, or by 0.3 for an early metal's d and 0.7 for a metal's p."}, "notes": ["Our DFT code projects the states on free atoms' orbitals, made orthogonal by Löwdin's method, and our own script averages over energy, so counts and shares are approximate.", "A shell's centre is the mean energy of the middle 80% of its filled states, over all its element's atoms, and its marks are the means around their 10% and 90% points. Its count includes its share of the bonds, so a formally empty shell has one too.", "What a shell has below the lowest energy that is counted, as in the 2s bands of N, O and F, is left out, so its count can be short.", "Energies are from the valence-band top, and states are counted down to −12 eV, or −17 for Ba 5p and Pb 6s. A shell may have gaps between its marks, so its centre is a mean and needn't be a level. Weight in a distant band can pull a mark far out, and the centre too.", "The shares of the highest filled and the lowest empty state are means over any states that are degenerate with them. Those within 0.3 eV can differ, since a flatter band nearby can outweigh that state.", "The rest of the states lies in shells that aren't named, such as most elements' outer s, or in no orbital, as between the atoms. Most metals' empty p shells aren't projected on, so their neighbours' counts and shares take in part of that weight.", "The empty d shell of Ba is projected on for the shares, and not for the counts.", "The d shell of Ba is wide enough to take in part of the neighbours' states, so its weight in the filled states can be too high.", "These states are calculated without spin–orbit coupling, which would split Ba 5p and Pb 6p."], "caution": "The crystal's structure or ground state is in some doubt; see the notes after the results.", "structure": {"cell": {"a": 6.047, "b": 8.537, "c": 6.118}, "sites": [["Ba", "4e", 0, 0.25, 0.4953], ["Pb", "4a", 0, 0, 0], ["O", "4e", 0, 0.25, 0.9352], ["O", "8g", 0.25, 0.036, 0.25]], "relaxed_in": "r²SCAN", "starting_structure": "a measured one from the Crystallography Open Database"}, "values": {"filled_shells": {"Ba 5p": {"electrons_per_atom": 5.9, "centre_eV": -10.36, "lower_mark_eV": -10.5, "upper_mark_eV": -9.7}, "Pb 6s": {"electrons_per_atom": 0.9, "centre_eV": -6.82, "lower_mark_eV": -9.1, "upper_mark_eV": -4.1}, "Pb 6p": {"electrons_per_atom": 0.9, "centre_eV": -3.12, "lower_mark_eV": -6.2, "upper_mark_eV": -1.5}, "O 2p": {"electrons_per_atom": 5.1, "centre_eV": -1.41, "lower_mark_eV": -4.4, "upper_mark_eV": -0.4}}, "shares_within_0.3_eV_of_the_valence_band_top_percent": {"O 2p": 95, "Ba 5d": 1, "the rest": 4}, "shares_within_0.3_eV_of_the_conduction_band_bottom_percent": {"O 2p": 64, "Pb 6s": 22, "Ba 5d": 3, "Pb 6p": 1, "the rest": 10}, "shares_of_the_highest_filled_state_percent": {"O 2p": 94, "the rest": 6}, "shares_of_the_lowest_empty_state_percent": {"O 2p": 71, "Pb 6s": 16, "Ba 5d": 3, "the rest": 10}}, "ground_state": {"method": "r²SCAN", "program": "our DFT code", "energy_above_hull_meV_per_atom": 0, "magnetic_order": "none"}, "notes_on_the_results": {"notes": ["The highest energy at which Ba 5p holds most of the states is −10.18 eV, and the next band begins 1.20 eV above that.", "The remaining notes are on the crystal's structure and ground state.", "In r²SCAN, a gap as narrow as this crystal's is often half the real one, or less."]}, "run_times": {"this_property": ["Our DFT code, r²SCAN single point with density of states, 2 runs (10 atoms, 6×6×6 k-mesh, 11×11×11 k-mesh for the density of states): 13 to 17 s each on 16 vCPUs (AMD EPYC).", "Of these, the runs added for the analysis of the shells (methods run: r²SCAN) used 4.5 vCPU-minutes.", "Of these, the runs added for the analysis of the band edges (methods run: r²SCAN) used 3.5 vCPU-minutes.", "A calculation may also rest on runs that weren't added for it."]}}